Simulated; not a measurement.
{"formula": "NiSe2", "space_group": "Pa-3", "property": "relaxed structure and ground state", "method": {"name": "r²SCAN+D4", "program": "dft", "in_general": "The crystal is relaxed with density functional theory in a plane-wave PAW code, using r²SCAN+D4, with spin. That is r²SCAN, a meta-GGA functional, with the D4 correction for dispersion forces. DFT starts from a learned potential's guess (PET-MAD or PET-OMat) where that lies near the starting structure, and from the starting structure too where the guess goes far. A few collinear magnetic orders are tried wherever a moment survives, and the relaxation keeps the starting symmetry unless such an order lowers it. All this is at 0 K, for perfectly ordered crystals, without zero-point energy, spin–orbit coupling or a Hubbard U. D4 adds an attraction between pairs of atoms, whose strength goes by their elements, their numbers of neighbours and their estimated charges, and a term for triples. For many elements the pairs' strength can change abruptly with the number of neighbours, which put steps of up to 40 meV per atom in the energies of their measured crystals as we scaled the cells. Such steps turned up with Be, Na, Mg, K, Ca, Cr, Mn, Fe, Co, Ni, Rb, Sr, Tc, Ru, Pd, In, Sn, Cs, Ba, Eu, Re, Os, Tl and Pb, though seldom with some of them. Smaller ones, of up to about 7 meV per atom, also turned up with some of the other elements, most often Mo and W."}, "notes": ["The dispersion term of r²SCAN+D4 can change abruptly with an atom's number of neighbours. As we scaled measured crystals' cells, this put steps of up to 12 meV per atom in the energies of some with Ni. We didn't check this crystal or its elements' references for such a step. One could make its cell and energy wrong."], "values": {"volume_Å3_per_atom": 18.02, "density_g_per_cm3": 6.65, "formation_energy_eV_per_atom": -0.347, "band_gap_eV": 0.36, "least_direct_gap_eV": 0.62, "magnetic_order": "antiferromagnetic", "net_spin_moment_μB_per_formula_unit": 0.0, "largest_atomic_spin_moment_μB": 1.2}, "structure": {"cell": {"a": 6.002}, "sites": [["Ni", "4a", 0, 0, 0], ["Se", "8c", 0.3856, 0.3856, 0.3856]], "relaxed_in": "r²SCAN+D4", "starting_structure": "a measured one from the Crystallography Open Database", "before_relaxation": {"space_group": "Pa-3", "cell": {"a": 5.961}, "sites": [["Ni", "4a", 0, 0, 0], ["Se", "8c", 0.38, 0.38, 0.38]]}}, "measured": ["Measured at an unlisted temperature: a = 5.961 Å (Adachi et al., Journal of the Physical Society of Japan 26, 631, 1969; COD 1537617). The relaxed volume is 2.1% larger. In the measured cell, the relaxed fractional coordinates put every atom within 0.06 Å of its measured place. One Se atom's nearest Se in the measured crystal lies at 2.48 Å, and in the relaxed one those two lie 2.38 Å apart. Either the calculation or the measurement may be at fault, since published coordinates are often much less sure than the cell."], "notes_on_the_results": {"notes": ["Relaxed NiSe₂: space group Pa-3, 12 atoms in the primitive cell, 18.02 Å³ per atom, 6.65 g/cm³", "Neighbours: Ni has 6 Se at 2.51 Å [NiSe₆ octahedron, angles 86 to 94°]. Se has 1 Se at 2.38 Å and 3 Ni at 2.51 Å.", "Formation energy: −0.347 eV per atom, from ferromagnetic fcc Ni (space group Fm-3m) and trigonal Se (space group P3_121).", "Magnetism: antiferromagnetic, with no net moment. Spins are opposed in 2/3 of the Ni–Ni pairs at 4.24 Å and in 1/3 at 6.00 Å. The moments within atomic spheres, whose radii are about 0.4 of each atom's shortest bond and so grow with it, are Ni ±1.20, Se ±0.05 μB.", "This is the lowest state found from eight collinear starts. On the structure relaxed from parallel spins, rougher runs with fewer k-points give the states these energies in meV per Ni, by the share of Ni–Ni pairs that are opposed: 2/3 at 4.25 Å and none at 6.01 Å, −122; this order (2/3 at 4.25 Å and 1/3 at 6.01 Å), −122; half at 4.25 Å and all at 6.01 Å, −104; half at 4.25 Å and 2/3 at 6.01 Å, −103; parallel, 0. With each relaxed and with the full k-points, this state lies 125 meV per Ni below parallel spins. The order that is lowest in the list ends 0.6 meV per Ni above this one. The list leaves out further states, from −88 up. In the list, the state at 0 is a metal.", "This order strains the crystal by up to 0.3% and shifts atoms by up to 0.02 Å, which is averaged out in the structure above. Before that averaging, Ni has 6 Se at 2.48 to 2.53 Å.", "Band gap (r²SCAN+D4): 0.36 eV, indirect. The least direct gap is 0.62 eV. That is in the zone of the magnetic cell, which is twice as large as the crystal's primitive cell and folds its bands."]}, "run_times": {"this_calculation": ["r²SCAN+D4 single point, 4 runs (12 atoms): from 18 s (250 k-points, light settings) to 4.9 min (250 k-points, spin-polarised, light settings) on 4 vCPUs, summing to 7.0 min.", "r²SCAN+D4 single point, 13 runs (spin-polarised): from 16 s (12 atoms, 432 k-points) to 4.9 min (24 atoms, 128 k-points, light settings) on 16 vCPUs, summing to 23 min.", "r²SCAN+D4 relaxation, 4 runs (spin-polarised): from 47 s (12 atoms, 250 k-points, 6 steps) to 3.4 min (24 atoms, 48 k-points, 5 steps) on 16 vCPUs, summing to 8.1 min.", "r²SCAN+D4 single point with band energies, 4 runs (24 atoms, 216 k-points, spin-polarised): from 2.1 min (bands at 15 k-points) to 4.8 min (bands at 37 k-points) on 16 vCPUs, summing to 13 min.", "Together these used 12 vCPU-hours."]}}